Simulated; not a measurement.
{"what": "The passage of one Re atom through monolayer 1H-WSe₂ with one Se vacancy in the upper face.", "series": ["Metals through monolayer 1H-WSe₂ with one Se vacancy in the upper face (the metal changes)", "Re through openings in monolayer 1H-WSe₂ (the opening changes)", "Re through sheets with one chalcogen vacancy in the upper face (the sheet changes)"], "method": "Plane-wave PAW DFT in our DFT code, with a smooth cutoff about 450 eV, Gaussian smearing of 0.01 eV, a dipole correction and a search for lower electronic states at each minimum and top. Structures, and every value that names no other method, are from r²SCAN+rVV10 on Γ alone, at its own lattice constant. The values of HSE06+rVV10, rev-vdW-DF2, RPBE are single points at those structures, and not their own minima or saddles. HSE06's rVV10 has our DFT code's own fitted damping. RPBE has no dispersion. Each value under energies includes the change that r²SCAN+rVV10 gave on a Γ-centred 3×3 k-mesh. The periodic cell is neutral, with one guest, and the sheet free-standing, with no substrate, metal film or field. Energies are static, with no zero-point or thermal terms, and with collinear spin and no spin–orbit coupling.", "search": "The learned potential PET-MAD-S 1.6 proposed the structures: it dropped the atom on up to ten spots of each face (or of one, where they're alike) and put it at 16 random places in the sheet, all within 2.5 Å of the defect's middle, and relaxed 14 ways through, of which 3 had their minima relaxed in DFT. The minima and tops given here were then relaxed in r²SCAN+rVV10, with every atom free and the cell fixed, the tops by a climbing elastic band. The atom was also dropped into the widest channel, and straight over the potential's best landing, in r²SCAN+rVV10 itself. The path is the lowest over all those hops, which may be joined through copies by symmetry. Hops that looked far lower than the highest weren't climbed. No path was tried on which the atom stays behind in place of one of the sheet's, so a lower route may exist.", "lab_check": "The barriers are unchecked, as we found no measured one for a metal's passage through a known opening. Against related measurements, mostly on supported sheets or bulk crystals, r²SCAN+rVV10 missed two of our marks. Taking a top under the free atom's energy plus 0.3 eV as passable, it gave 4 of 5 reported outcomes (3 of them inferred with DFT's help), but not the only one that was blocked, Au at bilayer silica. For K on graphene it gave a binding 46% (0.46 eV) stronger, and a height just over 7% lower, than those on graphite, against marks of 25% and 7%. It met our marks on 6 bond lengths in graphene's holes (1.2% off on average; 4 are EXAFS fits of N-doped carbon powders) and on adatoms' sites and magnetism (5 of 6 right, but not Co's site).", "known_errors": "The search can miss a lower path or minimum. A second one, with other random starts and twice the effort, moved 5 of 58 random cases' barriers by over 0.1 eV: one down by 0.4 eV (53%), and four up by 8 to 14%. Another learned potential led DFT to a barrier over 0.1 eV lower in 2 of 27 (by 4 to 5%), and to such a deeper minimum in 1 of 28 (by 7% of its binding). Cells about twice as large moved 10 barriers by 0.05 eV on average (1.5% of their mean, but 45% of the smallest), and their binding energies by up to 7%, though the cases that depend most on the k-mesh weren't among them. In 4 cases VASP, on the same structures, differed by up to 0.02 eV in the barrier (at most 8%) and up to 0.13 eV in the binding energy (29% of that one).", "definitions": "A minimum counts if the guest has pulled none of the sheet's atoms from its place and lies within 3.3 Å of the defect's axis, or else only where no other was found. A landing is the lowest such one that an atom dropped from that side relaxed into, which can lie within the sheet, or at which the proposed paths stopped at over 2.2 Å from the middle on that side, if the way from there has the same top. A barrier is the path's top over that landing, so it leaves out the energy to get away again afterwards. The binding energy is the free atom's and the empty sheet's, less that of the deepest minimum that counts, which needn't lie on the path. A height is over the sheet's middle plane, as that lies about the atom. The solid metal is hcp Re.", "empty_sheet": {"cell": "W27Se53", "unstrained_lattice_constant_A": 3.299, "faces_are_alike": false, "widest_straight_channel_radius_to_the_nuclei_A": 1.81, "cell_moment_muB": {"r²SCAN+rVV10": 0.0, "HSE06+rVV10": 0.0, "rev-vdW-DF2": 0.0, "RPBE": 0.0}, "highest_filled_and_lowest_empty_level_from_the_upper_vacuum_eV": {"r²SCAN+rVV10": [-5.37, -4.03], "HSE06+rVV10": [-5.6, -3.85]}, "about": "This is the lowest form that was found from starts near the plain cut. One whose atoms have hopped to other sites could be lower.", "largest_move_as_the_opening_relaxed_A": 0.21}, "free_atom_moment_muB": {"r²SCAN+rVV10": 5.0, "HSE06+rVV10": 5.0, "rev-vdW-DF2": 5.0, "RPBE": 5.0}, "outcome": "On the way from below the atom meets a trap, out of which it has to climb about 1.8 eV in r²SCAN+rVV10, more than the barrier from that side. In r²SCAN+rVV10 the cell's moment is 3 μB at the upper landing and 1 at the top, so the barrier assumes that the spin changes freely on the way.", "energies": {"barrier_from_above_eV": {"r²SCAN+rVV10": 2.5, "HSE06+rVV10": 2.5, "rev-vdW-DF2": 2.25, "RPBE": 2.48}, "barrier_from_below_eV": {"r²SCAN+rVV10": 0.67, "HSE06+rVV10": 0.37, "rev-vdW-DF2": 0.78, "RPBE": 0.96}, "binding_energy_eV": {"r²SCAN+rVV10": 4.93, "HSE06+rVV10": 4.83, "rev-vdW-DF2": 4.81, "RPBE": 3.78}, "top_over_the_free_atom_eV": {"r²SCAN+rVV10": -2.43, "HSE06+rVV10": -2.33, "rev-vdW-DF2": -2.57, "RPBE": -1.3}, "deepest_minimum_over_the_solid_metal_eV": {"r²SCAN+rVV10": 3.03}, "top_over_the_solid_metal_eV": {"r²SCAN+rVV10": 5.53}}, "agreement": {"barrier_from_above": "The 4 functionals span 0.25 eV (10% of r²SCAN+rVV10's value), and agree on the sign.", "binding_energy": "The 4 functionals span 1.15 eV (23% of r²SCAN+rVV10's value), and agree on the sign.", "top_over_the_free_atom": "The 4 functionals span 1.27 eV (52% of r²SCAN+rVV10's value), and agree on the sign."}, "rates": {"about": "log₁₀ of the passages a second of an atom at the upper landing, by Arrhenius's law with an assumed, and not calculated, attempt frequency of 10¹³ per second. It leaves out getting away on the far side, and the atom's leaving by easier ways.", "at_100_C": {"r²SCAN+rVV10": -20.8, "HSE06+rVV10": -20.8, "rev-vdW-DF2": -17.4, "RPBE": -20.5, "spread_in_decades": 3.4}, "at_400_C": {"r²SCAN+rVV10": -5.7, "HSE06+rVV10": -5.7, "rev-vdW-DF2": -3.8, "RPBE": -5.6, "spread_in_decades": 1.9}}, "landing_from_above": {"height_A": 1.78, "nearest_neighbours_A": {"W": [2.59, 2.59, 2.59]}, "guest_hirshfeld_moment_muB": 2.44, "guest_bader_charge_e": 0.01, "largest_move_of_a_sheet_atom_A": 0.13, "cell_moment_muB": {"r²SCAN+rVV10": 3.0, "HSE06+rVV10": 3.0, "rev-vdW-DF2": 3.0, "RPBE": 3.0}, "highest_filled_and_lowest_empty_level_from_the_upper_vacuum_eV": {"r²SCAN+rVV10": [-5.06, -3.58], "HSE06+rVV10": [-5.38, -3.46]}}, "landing_from_below": {"height_A": -1.48, "nearest_neighbours_A": {"W": [2.2], "Se": [2.36, 2.36, 2.37]}, "guest_hirshfeld_moment_muB": 0.13, "guest_bader_charge_e": 0.52, "sheet_bonds_opened": ["Se–W from 2.50 to 3.42 Å", "Se–W from 2.52 to 3.78 Å", "Se–W from 2.52 to 3.77 Å"], "largest_move_of_a_sheet_atom_A": 1.04, "cell_moment_muB": {"r²SCAN+rVV10": 1.0, "HSE06+rVV10": 1.0, "rev-vdW-DF2": 1.0, "RPBE": 1.0}, "highest_filled_and_lowest_empty_level_from_the_upper_vacuum_eV": {"r²SCAN+rVV10": [-4.75, -4.32], "HSE06+rVV10": [-5.01, -4.2]}}, "top_of_the_path": {"height_A": -0.33, "nearest_neighbours_A": {"W": [2.38, 2.48, 2.52], "Se": [2.47, 2.51, 2.53, 2.65, 2.69]}, "guest_hirshfeld_moment_muB": 0.01, "guest_bader_charge_e": 0.33, "sheet_bonds_opened": ["Se–W from 2.50 to 3.08 Å", "Se–W from 2.54 to 3.05 Å", "Se–W from 2.52 to 4.18 Å"], "sheet_bonds_made": ["Se–W from 4.02 to 2.84 Å"], "largest_move_of_a_sheet_atom_A": 1.31, "cell_moment_muB": {"r²SCAN+rVV10": 1.0, "HSE06+rVV10": 1.0, "rev-vdW-DF2": 1.0, "RPBE": 1.0}, "highest_filled_and_lowest_empty_level_from_the_upper_vacuum_eV": {"r²SCAN+rVV10": [-4.67, -4.17], "HSE06+rVV10": [-4.92, -4.05]}, "energy_of_bending_the_sheet_alone_eV": 5.9}, "path": {"about": "From above to below, in r²SCAN+rVV10, without the finer mesh. Energies count from the landing from above, and the images' include the smearing's entropy.", "steps": [{"minimum_eV": 0.0, "height_A": 1.78, "nearest_neighbours_A": {"W": [2.59, 2.59, 2.59]}}, {"hop": "climbed", "top_eV": 2.29, "images_height_A": [1.78, 1.64, 1.43, 1.36, 1.17, 0.94, 0.53, 0.16, 0.02], "images_eV": [0.0, 0.31, 0.81, 1.28, 1.96, 2.06, 2.29, 1.98, 1.84], "images_cell_moment_muB": [3.0, 3.0, 1.0, 1.0, 1.0, 1.0, 1.0, 1.0, 1.0]}, {"minimum_eV": 1.84, "height_A": 0.02, "nearest_neighbours_A": {"W": [2.38, 2.54, 2.59], "Se": [2.45, 2.49, 2.58, 2.66, 2.87]}}, {"hop": "climbed", "top_eV": 2.44, "images_height_A": [0.02, -0.11, -0.33, -0.74, -0.83], "images_eV": [1.84, 2.1, 2.44, 2.12, 2.04], "images_cell_moment_muB": [1.0, 1.0, 1.0, 1.0, 1.0]}, {"minimum_eV": 2.04, "height_A": -0.83, "nearest_neighbours_A": {"W": [2.41, 2.6, 2.74], "Se": [2.42, 2.46, 2.65, 2.68, 2.79]}}, {"hop": "climbed", "top_eV": 2.09, "images_height_A": [-0.83, -0.78, -0.62, -0.42, -0.24], "images_eV": [2.04, 2.09, 1.48, 1.32, 0.68], "images_cell_moment_muB": [1.0, 1.0, 1.0, 1.0, 1.0]}, {"minimum_eV": 0.68, "height_A": -0.24, "nearest_neighbours_A": {"W": [2.42, 3.0, 3.05, 3.16], "Se": [2.45, 2.46, 2.52, 2.58, 2.62]}}, {"hop": "climbed", "top_eV": 1.85, "images_height_A": [-0.24, -0.38, -0.49, -0.83, -1.25], "images_eV": [0.68, 1.08, 1.64, 1.85, 1.68], "images_cell_moment_muB": [1.0, 1.0, 1.0, 1.0, 1.0]}, {"minimum_eV": 1.68, "height_A": -1.25, "nearest_neighbours_A": {"W": [2.29, 2.86, 2.86], "Se": [2.37, 2.37, 2.65, 2.81]}}, {"hop": "climbed", "top_eV": 2.06, "images_height_A": [-1.25, -1.11, -1.44, -1.53, -1.48], "images_eV": [1.68, 1.88, 2.06, 1.89, 1.78], "images_cell_moment_muB": [1.0, 1.0, 1.0, 1.0, 1.0]}, {"minimum_eV": 1.78, "height_A": -1.48, "nearest_neighbours_A": {"W": [2.2], "Se": [2.36, 2.36, 2.37]}}], "crosses_this_far_from_the_axis_A": 1.7, "higher_paths_tops_eV": [2.86]}, "structures": {"about": "Cartesian positions in Å, from r²SCAN+rVV10, of the guest and of 24 of the sheet's atoms about its way.", "cell": [[14.846, 8.572, 0.0], [-14.846, 8.572, 0.0], [0.0, 0.0, 17.0]], "empty": ["W 3.27 -1.89 -0.04", "W 1.53 0.88 -0.10", "Se 3.18 0.00 1.62", "Se 3.28 0.02 -1.70", "W -1.53 0.88 -0.10", "Se 0.00 0.00 -1.87", "W -3.29 3.78 0.00", "Se -1.59 2.75 1.62", "Se -1.66 2.83 -1.70", "W 0.00 3.77 -0.04", "Se 1.59 2.75 1.62", "Se 1.66 2.83 -1.70", "Se 0.00 5.66 1.66", "Se 0.00 5.72 -1.66", "W 3.29 3.78 0.00", "W -3.27 -1.89 -0.04", "Se -1.59 -2.75 1.62", "Se -1.62 -2.85 -1.70", "W 0.00 -1.77 -0.10", "Se 1.59 -2.75 1.62", "Se 1.62 -2.85 -1.70", "W -4.92 0.96 0.00", "Se -3.18 0.00 1.62", "Se -3.28 0.02 -1.70"], "landing_from_above": ["Re 0.00 0.00 1.70", "W 3.30 -1.90 -0.02", "W 1.64 0.95 -0.07", "Se 3.24 -0.01 1.65", "Se 3.32 -0.01 -1.71", "W -1.64 0.95 -0.07", "Se 0.00 0.00 -1.76", "W -3.29 3.80 0.00", "Se -1.61 2.81 1.65", "Se -1.65 2.88 -1.71", "W 0.00 3.81 -0.02", "Se 1.61 2.81 1.65", "Se 1.65 2.88 -1.71", "Se 0.00 5.70 1.67", "Se 0.00 5.73 -1.66", "W 3.29 3.80 0.00", "W -3.30 -1.90 -0.02", "Se -1.63 -2.80 1.65", "Se -1.67 -2.87 -1.71", "W 0.00 -1.89 -0.07", "Se 1.63 -2.80 1.65", "Se 1.67 -2.87 -1.71", "W -4.94 0.95 0.00", "Se -3.24 -0.01 1.65", "Se -3.32 -0.01 -1.71"], "landing_from_below": ["Re -1.55 0.89 -1.35", "W 3.29 -1.90 -0.08", "W 1.59 0.89 -0.20", "Se 3.17 0.00 1.56", "Se 3.39 -0.01 -1.76", "W -1.05 0.59 0.77", "Se 0.35 -0.20 -2.25", "W -3.31 3.83 -0.04", "Se -1.64 2.89 1.73", "Se -1.66 3.19 -1.91", "W -0.01 3.81 -0.05", "Se 1.58 2.74 1.58", "Se 1.68 2.89 -1.73", "Se 0.00 5.68 1.66", "Se 0.02 5.78 -1.65", "W 3.29 3.80 0.00", "W -3.30 -1.89 -0.05", "Se -1.58 -2.74 1.58", "Se -1.66 -2.90 -1.73", "W 0.02 -1.83 -0.20", "Se 1.58 -2.75 1.56", "Se 1.71 -2.93 -1.76", "W -4.97 0.96 -0.04", "Se -3.34 -0.02 1.73", "Se -3.59 -0.16 -1.92"], "top_of_the_path": ["Re -0.34 1.74 -0.39", "W 3.34 -1.94 -0.13", "W 1.91 0.70 -0.30", "Se 3.29 -0.07 1.58", "Se 3.53 -0.11 -1.94", "W -1.35 -0.09 0.75", "Se 0.18 -0.18 -1.92", "W -3.38 3.89 -0.02", "Se -1.64 2.86 1.47", "Se -1.73 3.13 -1.88", "W -0.10 4.24 -0.14", "Se 1.43 2.67 1.35", "Se 1.61 2.91 -1.84", "Se -0.01 5.87 1.70", "Se -0.01 6.00 -1.83", "W 3.25 3.79 -0.11", "W -3.44 -2.00 0.15", "Se -1.58 -2.76 1.71", "Se -1.75 -2.87 -1.65", "W 0.10 -2.02 -0.15", "Se 1.69 -2.84 1.59", "Se 1.74 -2.97 -1.83", "W -4.99 1.00 0.16", "Se -3.51 -0.12 2.01", "Se -3.07 0.07 -1.17"]}, "run_times": ["relaxation with r²SCAN+rVV10 in our DFT code (3 atoms): 8 s on 8 vCPUs (AMD EPYC).", "starting structures, relaxed by the learned potential PET-MAD-S 1.6 (80 atoms): 46 s on 4 vCPUs (AMD EPYC).", "r²SCAN+rVV10 relaxations in our DFT code, with searches for lower electronic states, 28 runs (80 to 81 atoms): 137 to 5,372 s each on 16 vCPUs (AMD EPYC, Intel Xeon).", "a search for resting places and paths, by the learned potential PET-MAD-S 1.6 (81 atoms): 1,536 s on 8 vCPUs (Intel Xeon).", "r²SCAN+rVV10 climbing elastic band in our DFT code, with a search for lower electronic states at its top, 13 runs (81 atoms): 808 to 3,060 s each on 16 vCPUs (AMD EPYC, AMD EPYC 9755, Intel Xeon).", "single points in our DFT code, with searches for lower electronic states, by r²SCAN+rVV10, rev-vdW-DF2, RPBE, 5 runs (1 to 81 atoms): 41 to 2,959 s each on 16 vCPUs (AMD EPYC, Intel Xeon).", "HSE06+rVV10 single point in our DFT code, started from r²SCAN+rVV10's, with searches for lower electronic states, 4 runs (80 to 81 atoms): 32 to 52 s each on one H100.", "single points in our DFT code, with searches for lower electronic states, by r²SCAN+rVV10 (80 atoms): 518 s on 16 vCPUs (Intel Xeon).", "HSE06+rVV10 single point in our DFT code, started from r²SCAN+rVV10's, with searches for lower electronic states (1 atoms): 19 s on one H200.", "r²SCAN+rVV10 relaxation of the solid metal in our DFT code (2 atoms): 11 s on 8 vCPUs (AMD EPYC)."]}